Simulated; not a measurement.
{"formula": "Mg16MoAl12", "space_group": "R3m", "property": "electric field gradients and quadrupole couplings", "method": {"name": "r²SCAN", "program": "dft", "known_error": "In our tests on 74 crystals, none a known magnet or with a U, 83 quadrupole couplings lay typically 10% from the measured ones, but small ones can be far off, and in four salts with nearly degenerate d orbitals Fe's Mössbauer splittings were mostly 1.6 to 3 times too large."}, "notes": ["The gradients are for atoms at rest. Vzz is the tensor's principal value of largest size. A coupling is the size of eQVzz/h, for the isotope's tabulated quadrupole moment Q (Stone, IAEA, INDC(NDS)-0833, 2021). A site's number counts its element's sites in the structure's order.", "The gradients are those of the magnetic state, whose order, uneven filling of the orbitals or slight distortion can give a site a gradient or an asymmetry that the structure's symmetry forbids. Where it makes a site's atoms differ, the largest is given. An NQR line leaves out the hyperfine field of that order, which would split it."], "caution": "Some of these results are doubtful; see the notes after them.", "structure": {"cell": {"a": 14.441, "c": 9.273}, "sites": [["Mg", "3a", 0, 0, 0], ["Mg", "9b", 0.0959, 0.9041, 0.4955], ["Mg", "9b", 0.1188, 0.8812, 0.8921], ["Mg", "9b", 0.2017, 0.7983, 0.1218], ["Mg", "18c", 0.0401, 0.3599, 0.3668], ["Mo", "3a", 0, 0, 0.2964], ["Al", "9b", 0.2072, 0.7928, 0.6106], ["Al", "9b", 0.2703, 0.7297, 0.38], ["Al", "18c", 0.0008, 0.1812, 0.1896]], "relaxed_in": "r²SCAN", "starting_structure": "a calculated one from the Alexandria database"}, "values": {"sites": {"Mg1": {"Vzz_1e21_V_per_m2": -1.66, "asymmetry": 0.0, "isotope": "25Mg", "quadrupole_coupling_size_MHz": 8.0, "highest_NQR_line_MHz": 2.4}, "Mg2": {"Vzz_1e21_V_per_m2": -0.73, "asymmetry": 0.45, "isotope": "25Mg", "quadrupole_coupling_size_MHz": 3.51, "highest_NQR_line_MHz": 1.02}, "Mg3": {"Vzz_1e21_V_per_m2": 0.2, "asymmetry": 0.42, "isotope": "25Mg", "quadrupole_coupling_size_MHz": 0.963, "highest_NQR_line_MHz": 0.28}, "Mg4": {"Vzz_1e21_V_per_m2": -0.28, "asymmetry": 0.16, "isotope": "25Mg", "quadrupole_coupling_size_MHz": 1.34, "highest_NQR_line_MHz": 0.401}, "Mg5": {"Vzz_1e21_V_per_m2": -0.52, "asymmetry": 0.51, "isotope": "25Mg", "quadrupole_coupling_size_MHz": 2.51, "highest_NQR_line_MHz": 0.719}, "Mo": {"Vzz_1e21_V_per_m2": 1.82, "asymmetry": 0.0, "isotope": "95Mo", "quadrupole_coupling_size_MHz": 0.968, "highest_NQR_line_MHz": 0.291}, "Al1": {"Vzz_1e21_V_per_m2": -0.13, "asymmetry": 0.45, "Vzz_axis": "at right angles to c", "isotope": "27Al", "quadrupole_coupling_size_MHz": 0.478, "highest_NQR_line_MHz": 0.138}, "Al2": {"Vzz_1e21_V_per_m2": 0.17, "asymmetry": 0.69, "Vzz_axis": "at 29° to its shortest bond (to Al)", "isotope": "27Al", "quadrupole_coupling_size_MHz": 0.6, "highest_NQR_line_MHz": 0.167}, "Al3": {"Vzz_1e21_V_per_m2": -1.63, "asymmetry": 0.34, "Vzz_axis": "towards a neighbouring Mo", "isotope": "27Al", "quadrupole_coupling_size_MHz": 5.79, "highest_NQR_line_MHz": 1.7}}}, "ground_state": {"method": "r²SCAN", "program": "dft", "energy_above_hull_meV_per_atom": 77, "magnetic_order": "ferromagnetic"}, "notes_on_the_results": {"notes": ["At Al1, a coarser mesh of k-points changes the gradient by 19%.", "At Al2, a coarser mesh of k-points changes the gradient by 14%.", "By Löwdin's projections, Al1's p orbital along the axis of Vzz holds 1.13 electrons, and the two across it 1.00 each on average; Al2's p orbital along the axis of Vzz holds 1.02 electrons, and the two across it 1.02 each on average; Al3's p orbital along the axis of Vzz holds 1.08 electrons, and the two across it 0.95 each on average. These counts move charge from anions to cations, so they compare only between sites with like neighbours, and to about 0.03 electron. In our tests an imbalance of under 0.2 electron followed the gradient poorly.", "At Mg1, Mg2, Mg3, Mg4, Mg5 and Mo, a coarser mesh of k-points may change the gradient by up to a quarter, or by 0.04 × 10²¹ V/m² where it is small.", "The remaining notes are on the crystal's structure and ground state.", "DFT often gives a metal weak moments that the real one lacks, so this one's may not be real."]}, "run_times": {"this_property": ["r²SCAN single point with electric field gradients, 2 runs (29 atoms, spin-polarised): 1.7 min (5×5×5 k-mesh) and 1.8 min (6×6×6 k-mesh) on 16 vCPUs (Intel Xeon).", "r²SCAN single point (29 atoms, 6×6×6 k-mesh, spin-polarised): 2.0 min on 16 vCPUs (Intel Xeon).", "Together these used 88 vCPU-minutes."]}}